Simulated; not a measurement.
{"formula": "Ba2SrWO6", "space_group": "C2/m", "property": "point defect", "of": {"defect": "Mn on W's site"}, "method": {"name": "HSE06 supercell at one k-point, with the atoms held where r²SCAN left them after a search in PBEsol, and corrected for its size", "program": "VASP 6.6.1, with our DFT code for the band gap and the permittivities, and pydefect 0.10.1 for the correction", "known_error": "Twelve levels of V to Ni in five semiconductors, none an oxide or halide, lay 0.2 eV too near the valence band on average and up to 0.75."}, "notes": ["Charges from +1 to −3 were calculated, in a supercell of 60 atoms whose images lie 10.4 Å apart. There, at one mean-value k-point, away from Γ, VASP relaxed 28 defect structures with PBEsol, and then, with r²SCAN, the best at each charge that the defect held. A relaxation stops, often at its first step in the second functional, once it is predicted to gain under 4 meV more in the first or 8 meV in the second, and that gain is counted. One that runs out of steps may have up to 50 meV left. The size correction (after Kumagai and Oba) uses a static permittivity of 19 to 31 by axis.", "Where Mn has a partly filled d or f shell, its levels are less sure, since its structures and spins come from semilocal functionals, and a hybrid too can misplace such a shell.", "Only the nearest neighbours are listed, so longer bonds may be left out.", "In such a compound of W, HSE06's gap may be too wide as well as too narrow, and the levels' depths err with it.", "The remaining notes are on the crystal's structure and ground state.", "In a wide-gap oxide of Ti, V, Nb, Ta, Mo or W, the gap in r²SCAN is typically 0 to 15% below the measured edge of absorption, by our tests."], "caution": "Some of these results are doubtful; see the notes after them.", "values": {"host_band_gap_eV": 4.3, "stable_charges": [1, -2], "further_charges_may_be_stable": true, "transition_levels": [{"charges": "+1/-2", "above_valence_band_eV": 1.06, "below_conduction_band_eV": 3.23}]}, "structure": {"cell": {"a": 10.444, "b": 6.036, "c": 6.138, "beta": 125.03}, "sites": [["Ba", "4i", 0.2477, 0, 0.7409], ["Sr", "2a", 0, 0, 0], ["W", "2d", 0, 0.5, 0.5], ["O", "4i", 0.2815, 0, 0.2089], ["O", "8j", 0.0404, 0.2749, 0.3233]], "relaxed_in": "r²SCAN", "starting_structure": "a calculated one from the Materials Project"}, "ground_state": {"method": "r²SCAN", "program": "our DFT code", "energy_above_hull_meV_per_atom": 0, "magnetic_order": "none"}, "notes_on_the_results": {"notes": ["VASP then ran HSE06 on five of the defect's structures and on the perfect cell, with the atoms held. Those are the states that were stable in r²SCAN or might become so, with any other spin that lay lowest in PBEsol but that neither of the two could hold, and the hybrid hasn't tested any other charge. The valence-band top is the perfect cell's highest level, moved by r²SCAN's step from its k-point to the true top, and the gap of 4.3 eV is HSE06's by our DFT code. These values leave out spin–orbit coupling, which narrows the ground state's gap by 0.02 eV.", "As the Fermi level rises through the gap, the defect's charge goes from +1 to −2. (+1/−2) lies 1.06 eV above the valence-band top and 3.23 eV below the conduction-band bottom. It takes more than one electron at once, but there the charge 0 lies 0.06 eV higher and −1 lies 0.05 eV higher, so near that a negative U isn't shown.", "Counting from the valence-band top, the study from r²SCAN's energies, in the same gap, has (+1/0) at 1.06 eV; (0/−1) at 1.25 eV; (−1/−2) at 1.55 eV.", "At a charge of +1, with four unpaired electrons and 52% of the atoms' spin on one Mn, it has 6 O at 1.76 to 1.97 Å, where W had 6 O at 1.93 Å. At a charge of −2, with three unpaired electrons and 96% of the atoms' spin on one Mn, it has 6 O at 1.94 Å, where W had 6 O at 1.93 Å.", "At a charge of −1, HSE06 leaves a force of 1.3 eV/Å, net of any in the perfect cell, on an atom of a localised state that misses being stable by 0.05 eV, so that state might gain up to some tenths of an eV by relaxing.", "These further numbers aren't settled. A state at a charge of −3 isn't counted, since a carrier is held only weakly or loosely, and a distortion that wasn't calculated might trap it. If it is counted, then by HSE06's own states, at +1, 0, −1, −2 and −3, (−2/−3) lies 0.23 eV below the conduction-band bottom. The energy of so spread an electron depends on the cell. At its one k-point, the perfect crystal's lowest empty level lies 0.34 eV above the conduction-band bottom, and the electron gains up to 0.14 eV by exchange with itself.", "In r²SCAN another spin lay about as low at a charge of 0 and −1. The hybrid may not have been run with that spin, so such a charge may be more stable than it seems here."]}, "run_times": {"this_property": ["Our DFT code, r²SCAN single point (10 atoms, 4×4×4 k-mesh): 9 s on 4 vCPUs (AMD EPYC).", "Our DFT code, HSE06 single point with band energies (10 atoms, 3×3×3 k-mesh, bands at 5 k-points): 32 s on 16 vCPUs (AMD EPYC).", "Our DFT code, r²SCAN single point with band energies (10 atoms, 5×5×5 k-mesh, bands at 4 k-points): 13 s on 4 vCPUs (AMD EPYC).", "Our DFT code, r²SCAN DFPT Γ-point phonons, permittivity and Born charges with their ground state (10 atoms, 4×4×4 k-mesh, further k-points of its own for the field's response): 24 s on 16 vCPUs (AMD EPYC).", "pydefect, finite-size charge corrections, 35 runs: 2 to 3 s each on 4 vCPUs, summing to 76 s.", "Its runs, timed or not, include those on the perfect crystal, and the semilocal search for the defect's structures."]}}